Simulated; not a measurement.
{"step": "AlCl3* → AlCl2* + Cl*", "covered_by": "F*, 21 in the cell, or 15.0 a nm²", "face": "Al₃Ti(110)", "about": "Part of a network of reactions for the thermal atomic layer deposition of Al3Ti on itself. The slab was cut from the crystal at rev-vdW-DF2's lattice (a = 3.833, c = 8.610 Å), and is 8.1 Å thick, with its lowest 57% of atoms held and Al outermost. In rev-vdW-DF2 it had the lowest surface energy of 23 endings of 9 low-index faces that aren't polar, each in its smallest cell, at chemical potentials midway between those of the film's equilibria with its two neighbouring solids. In rev-vdW-DF2's tests of this slab with Cl, CO and an adatom, a finer k-mesh than the energies' moved an energy of adsorption by up to 0.03 eV (1.9%), a wider cell (where the site was the same) by 0.007 eV (0.5%), and more held layers by 0.07 eV (4.5%), where the percentages are of those energies' mean size.", "method": "Plane-wave PAW DFT in our DFT code. rev-vdW-DF2 made the structures and vibrations, from starts that learned potentials proposed, and r²SCAN+rVV10, optB88-vdW and RPBE are single points on those structures. optB88-vdW is close kin to rev-vdW-DF2, so their agreement shows little. RPBE has no dispersion, so it binds large fragments too weakly, to the slab and to each other. A star marks what is adsorbed. Energies are electronic, with no zero-point energy unless they say so. PET-MAD ran with D3 dispersion. The slab is Al66Ti18, with its lowest 48 atoms held, in a cell of 1.40 nm² by 27.5 Å, with a dipole correction. Its k-mesh is 2×2 shifted for structures and 3×3 shifted for energies, which are extrapolated from a Gaussian smearing of 0.2 eV. Each energy had a search for lower electronic states. rev-vdW-DF2's also tested for a magnet, and the other methods have spin only where it found one. In a bond or a structure the slab's atoms are marked (s) and the layer's (l), and z is from the slab's highest atom under the layer alone. Atoms count as bonded within 1.22 times the sum of their covalent radii plus 0.1 Å, and hollows of different stacking aren't told apart. Wavenumbers are with the slab held still, so by the reduced mass the stretch of a bond to one of its atoms is too low, by up to about half where that atom is much the lighter. The layer is held still too, so the stretch of a heavy atom's bond to one of its light atoms can be several times too low. The layer's copies are spectators, and whatever the equation names is added to them. Every structure has that same count, which stay whole on the slab but are arranged anew, and its energy is taken against the layer alone, as its own search arranged it, which needn't be the lowest way. What is added can squeeze the spectators into the rest of a small cell, which can cost more than on a wide face at this coverage. Only a metal atom that is added, bare or in a complex, may bond to spectators, and not if one of its ligands is their like. Any other bond to one counts as another species, and so as another step. Whether such a layer would form, or last at a process's temperature, isn't tested here. Each reactant and product is at its lowest found, in a cell of its own with the whole layer. But AlCl3* was sought by landing the free molecule, so a lower form may lie behind a barrier. A path may pass through such a form, and the values still count from the given one.", "the_layer_alone_in_rev-vdW-DF2": {"copies_by_their_bonds": {"F to 2 Al": 16, "F to 1 Al and 1 Ti": 4, "F to 2 Al and 1 Ti": 1}, "it_rebuilds_the_face": "It moves atoms of the slab by up to about 1.3 Å."}, "search": "The learned potential PET-MAD began 18 scans and 40 guesses with the bonds half made, tried tops in 80 further arrangements of the spectators, and refined the lowest. DFT tried 1 of its lowest paths, and a lower one may exist. Moves between sites, of the spectators too, are taken to be faster than the step.", "known_errors": ["Against 15 barriers of small molecules on Ru, Rh, Ir and NiAl, derived from measurements (three are those of functionals that match molecular beams, one of them RPBE), the mean absolute error was 0.41 eV (46% of the mean size) in rev-vdW-DF2, 0.50 (55%) in r²SCAN+rVV10, 0.35 (39%) in optB88-vdW and 0.16 (18%) in RPBE. On average rev-vdW-DF2 put the 7 from the gas 0.56 eV (77%) too low, the 5 splittings on the surface 0.29 eV (31%) too low and the 3 recombinations 0.28 eV (22%) too high. In rev-vdW-DF2, 29 differences between them of over 0.2 eV (0.87 on average) were 58% off, and 86% had the right sign. So rev-vdW-DF2 missed our pass mark (0.2 eV and 25%, with differences under 50% off and 85% right in sign). RPBE met it. Trends between faces are barely tested. No measured case had a halogen, a precursor or a large ligand, or was on Mo or a silicide.", "In all 26 whole reactions that were checked against tabulated enthalpies (of metal halides, carbonyls and RuO₄), all four methods put the way from the gaseous precursor to the film too far uphill, by a mean 1.6 to 1.9 eV a molecule (47% to 57% of the mean size). Their spread doesn't show this error, and how it's shared among the steps is unknown.", "That check is of clean faces. Among spectators only two values were checked, water's binding among O on Ru and CO's barrier to burning among O on Rh (with 0.44 of a layer, against the measured 0.5), and the mean absolute error was 0.18 eV (20% of the mean size) in rev-vdW-DF2, 0.33 (37%) in r²SCAN+rVV10, 0.18 (21%) in optB88-vdW and 0.27 (30%) in RPBE. These are too few for a pass.", "A lower arrangement may exist. A fragment that is no step's reactant has seldom had such a start.", "Of 161 random states and tops on covered faces, a search twice as long from another seed found one lower by over 0.1 eV for 29 (18%), by 1.12 eV at most, and only a higher one for 25. It found one for 1 of the 2 that had none.", "In 14 random cases with no spin in the narrower cells, VASP's r²SCAN+rVV10 gave the saddles' heights over their two ends within 0.008 eV of this program's on average (1.0% of their mean size), and 0.04 eV at worst."], "outcome": "The top is a saddle that was converged on DFT's forces, with a negative curvature along its mode. DFT relaxations from its two sides gave the structures before and after it. Those could stop at 0.05 eV/Å, so either may be a shelf and no true minimum.", "top_above_the_reactants_eV": {"covered": {"rev-vdW-DF2": 0.59, "r²SCAN+rVV10": 0.76, "optB88-vdW": 0.53, "RPBE": 0.52, "range": "0.24 eV, 40% of their mean size (0.23 eV without RPBE)"}, "clean": {"rev-vdW-DF2": 0.24, "r²SCAN+rVV10": 0.29, "optB88-vdW": 0.26, "RPBE": 0.25}}, "top_above_the_free_molecule_eV": {"covered": {"rev-vdW-DF2": -0.48, "r²SCAN+rVV10": -0.47, "optB88-vdW": -0.74, "RPBE": 0.12, "range": "0.86 eV, 190% of their mean size (0.27 eV without RPBE)", "signs": "differ, but only by RPBE's"}, "clean": {"rev-vdW-DF2": -1.82, "r²SCAN+rVV10": -1.86, "optB88-vdW": -1.79, "RPBE": -0.97}}, "rise_of_the_top_from_the_clean_face_eV": {"rev-vdW-DF2": 1.35, "r²SCAN+rVV10": 1.38, "optB88-vdW": 1.05, "RPBE": 1.09, "range": "0.33 eV, 27% of their mean size (0.33 eV without RPBE)", "signs": "agree"}, "rates": {"about": "By transition-state theory, at kT/h over the highest in free energy of the top and the two sides, with no tunnelling, diffusion or count of equivalent paths. Where two fragments meet, a constant is per site, and is to be multiplied by both coverages. The adsorbate's atoms vibrate harmonically on a rigid slab, with imaginary modes and those under 50 cm⁻¹ raised to that, which understates the entropy of what is loosely bound. They leave out the layer's own vibrations and the entropy of its arrangements. The products apart have no energy here, so no rise to them is counted.", "°C": [200, 300, 400], "forward": {"rev-vdW-DF2_zero_point_change_to_the_top_eV": 0.0, "rev-vdW-DF2_prefactor_over_the_top_at_300_°C_per_s": "1.5e+12", "log10_rate_constant_per_s": {"rev-vdW-DF2": [5.9, 7.0, 7.8], "r²SCAN+rVV10": [4.0, 5.5, 6.5], "optB88-vdW": [6.5, 7.5, 8.2], "RPBE": [6.7, 7.6, 8.3], "range": [2.7, 2.1, 1.8], "range_without_RPBE": [2.5, 2.0, 1.7]}}, "from_the_gas": {"about": "Of an ideal gas that is trapped at every collision, and then either leaves or takes this step, on 15 sites a nm². It assumes a free way to where the path begins, which may be a ready hole in the layer, so the real chance may be orders of magnitude lower.", "collisions_per_site_and_s_at_10_Pa": [7000.0, 6400.0, 5900.0], "log10_chance_per_collision_if_the_way_in_is_free": {"rev-vdW-DF2": [-0.4, -0.8, -1.2], "r²SCAN+rVV10": [-0.4, -0.9, -1.3], "optB88-vdW": [0.0, 0.0, -0.1], "RPBE": [-6.4, -6.0, -5.7], "range": [6.4, 6.0, 5.6], "range_without_RPBE": [0.4, 0.9, 1.2]}}}, "in_rev-vdW-DF2": {"apart": {"AlCl3*": "no bond to the slab; Al to a spectator's F"}, "along_the_path": {"before": {"eV_against_the_top_on_the_structures_mesh": -0.49, "parting_Al1–Cl2_Å": 2.33, "bonded": "Cl to 1 Al; Al to a spectator's F"}, "top": {"eV_against_the_top_on_the_structures_mesh": 0.0, "parting_Al1–Cl2_Å": 4.37, "bonded": "Cl to 1 Al; Al to a spectator's F"}, "after": {"eV_against_the_top_on_the_structures_mesh": -0.67, "parting_Al1–Cl2_Å": 4.92, "bonded": "Cl to 1 Al; Al to a spectator's F (×2)"}}, "at_the_top": {"bonds_to_the_slab_Å": {"Cl2–Al(s)": [2.12]}, "own_bonds_Å": {"Al1–Cl3": 2.06, "Al1–Cl4": 2.06}, "bader_charge_e": 0.12, "bader_charges_e": {"Al1": 2.41, "Cl2": -0.79, "Cl3": -0.76, "Cl4": -0.75}, "work_function_eV": {"the_layer_alone": 4.73, "with_it": 4.59}, "wavenumbers_cm-1": "10 33 48 67 105 111 132 167 308 335 559 643", "to_the_nearest_spectators_Å": ["Al1–F(l) 1.72", "Al1–F(l) 2.77", "Cl2–F(l) 2.87"], "structure_Å": "Al1 0.00 0.00 2.74; Cl2 -2.71 3.43 2.86; Cl3 -1.53 -1.08 3.60; Cl4 0.70 1.84 3.34; Al(s) -2.30 3.65 0.79; F(l) 1.04 -0.80 1.63; F(l) -1.09 -1.01 0.39; F(l) -4.02 3.21 0.32"}}, "notes": ["AlCl3* is bound differently on the clean face (Al to 4 Al and 1 Ti; Cl to 1 Al (×2)), so the two faces' values are of unlike states.", "The two faces' tops are bound in unlike ways, so their difference includes a change of path."], "doubts": ["The barrier to getting through the layer from the gas has no estimate here, and may be what limits this step.", "Some of these results are doubtful; see the notes after them."], "notes_on_the_results": {"doubts": ["AlCl3*, with the layer, moves an atom of the slab by about 1.59 Å, so it doesn't simply lie on the face as that was cut.", "In rev-vdW-DF2 1 of 6 starts of AlCl3* didn't stay as they were. The lowest of those moved an atom of the surface by 1.9 Å, 0.31 eV above the given state.", "On a rigid slab the saddle has no imaginary mode, so its lowest one is left out of the rates.", "The top, with the layer, moves an atom of the slab by about 1.68 Å, so it doesn't simply lie on the face as that was cut.", "The top is taken against the reactant's rearranged layer too."]}, "run_times": ["a search for a fragment's layers with the learned potential PET-MAD (114 atoms): 4,804 s on 16 vCPUs (AMD EPYC).", "anneals by molecular dynamics, and relaxations with a learned potential, and not DFT (105 atoms): 137 s on one shared H100.", "relaxations with a learned potential, and not DFT (105 atoms): 3 s on one shared H100.", "rev-vdW-DF2 relaxation of a slab in our DFT code, 5 runs (105 atoms): 86 to 372 s each on 16 vCPUs (AMD EPYC, Intel Xeon).", "rev-vdW-DF2 single point on a slab in our DFT code, with a search for lower electronic states, 6 runs (105 to 109 atoms): 20 to 433 s each on 16 vCPUs (AMD EPYC, Intel Xeon).", "a search for a fragment's poses with the learned potential PET-MAD (88 atoms): 512 s on 16 vCPUs (AMD EPYC).", "a search for a step's saddles with the learned potential PET-MAD, 2 runs (88 to 109 atoms): 529 to 2,483 s each on 16 vCPUs (AMD EPYC, Intel Xeon).", "a search for a fragment's poses among spectators with the learned potential PET-MAD (109 atoms): 1,270 s on 16 vCPUs (AMD EPYC).", "rev-vdW-DF2 search for a saddle and its ends in our DFT code, with the learned potential PET-MAD choosing the steps (109 atoms): 599 s on 16 vCPUs (AMD EPYC).", "r²SCAN+rVV10 single point on a slab in our DFT code, with a search for lower electronic states, 3 runs (105 to 109 atoms): 124 to 167 s each on 16 vCPUs (AMD EPYC, Intel Xeon).", "optB88-vdW single point on a slab in our DFT code, with a search for lower electronic states, 3 runs (105 to 109 atoms): 41 to 83 s each on 16 vCPUs (AMD EPYC, Intel Xeon).", "RPBE single point on a slab in our DFT code, with a search for lower electronic states, 3 runs (105 to 109 atoms): 46 to 70 s each on 16 vCPUs (AMD EPYC, Intel Xeon).", "rev-vdW-DF2 force constants of an adsorbate by finite differences in our DFT code (109 atoms): 869 s on 16 vCPUs (Intel Xeon)."]}